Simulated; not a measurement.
{"property": "capture of carriers at a defect's level", "host": "silicon", "formula": "Si", "space_group": "Fd-3m", "defect": "Ge on a site of Si next to an interstitial Cu", "symbol": "Ge_Si–Cu_i", "level": "(+1/0)", "series": ["Capture at the levels of Ge_Si–Cu_i in silicon", "Capture at the (+1/0) level of Ge_Si in silicon, alone and with a neighbouring defect", "Capture at the (+1/0) level of Cu_i in silicon, alone and with a neighbouring defect"], "method": "Every value is calculated by DFT, and not measured, in our plane-wave PAW DFT code. Each is under its method's name: the screened hybrid HSE06; DD-r²SCAN, which is r²SCAN with a share of 1/ε∞ = 0.089 of unscreened exact exchange; the middle-range hybrid HISS; or plain r²SCAN, whose gap is too narrow. The cell has 216 sites, on r²SCAN's lattice, with a shifted 2×2×2 k-mesh and smooth cutoffs centred on 360 eV (HSE06 and HISS) and 450 eV (DD-r²SCAN and r²SCAN). Each charge's start came from a search of many sites, shapes and spins in r²SCAN and HSE06, on an earlier build. HSE06 relaxed those starts. To find two states that a downhill path joins, one charge's structure is then given the other charge and relaxed. Each method relaxed both states at those spins, and followed each along the line through the minima, with closed shells kept unpolarised. Lower electronic states were searched for at both minima's structures, and not at the other points. The points take a looser SCF tolerance than the default, which moved a test's energy by under 0.2 meV. Where the carrier leaves its orbital on the defect, the difference of the two curves is extended as a straight line. Levels have Kumagai and Oba's correction (Phys. Rev. B 89, 195205), and count from that method's own band edges. Cross-sections follow Alkauskas, Yan and Van de Walle (Phys. Rev. B 90, 075202), on each method's anharmonic curves. All take HSE06's electron–phonon coupling with the bands within 26 meV of the edge, uncorrected for the cell's charge, and a point charge's Sommerfeld factor at HSE06's harmonic mean mass. That analysis is by our own code. There is no spin–orbit coupling, dispersion term, vibrational entropy or narrowing of the gap by vibrations.", "lab_check": {"result": "This kind missed most of the marks that were set before it was compared with measurements. Only its levels passed. The figures are HSE06's, mostly for Si, Ge and GaN, and no gate oxide or silicon nitride was checked.", "levels": "Passed in HSE06 and DD-r²SCAN, and missed in the other two. 55 of 57 were found, and missed by 0.13 eV on average (10% of the gap), and by up to 0.67. DD-r²SCAN's missed by 0.13, HISS's by 0.18 and r²SCAN's by 0.28. Differences within a host missed by 0.14 eV, which is 90% of their mean size, though those over 0.2 eV had the right sign in 93% of pairs. The only three in oxides (Ga₂O₃ and ZnO) were all about 0.4 eV too shallow (34 to 71% of their depth). HSE06's gaps of GaN and AlN are 8% too narrow, and the other hybrids' 5 to 16% too wide. Oxides' gaps may be further off.", "relaxation_energies": "Missed. 20 were too large by 0.17 eV on average (53% of the measured mean), as an offset and not a factor, and the other hybrids' were larger still. In GaN about 0.07 eV of that comes from how the measured ones are defined. Changes within a host were good to 28%, and those over 0.1 eV had the right sign in 96% of pairs. Ten phonon energies were 37% too low, largely as they leave out the ions beyond the cell.", "light": "Missed. All 16 energies were too low, by 0.45 eV on average (17%; DD-r²SCAN's missed by 12% and HISS's by 11%) and by up to 1.3 in ZnO, though changes over 0.2 eV within a host all had the right sign. Ten widths in GaN were within 11% on average, but their order was unreliable.", "cross_sections": "Missed badly. 30 of 44 got a value. The 16 that release under three times their relaxation energy were off by a median factor of 10, and by up to 10⁵. The other 14 were off by a median factor of about 6,000, and by up to 10¹⁰ or more, nearly all too low, as were all 7 at attractive centres.", "barriers": "Missed. The cross-sections' own had a value for only 11, which missed by 0.02 eV on average, or as much as their size. Of the 16 classical barriers on the curves, 8 were under 0.1 eV, and the rest were 0.12 to 2.3 eV. So a high barrier or a small cross-section here doesn't show that the real capture is slow."}, "known_error": "A random sample, of 69 levels of 25 defects, was repeated in HSE06 in a cell about twice as large, at one k-point. In gaps over 2 eV the levels moved by 0.3% of the gap on average, the relaxation energies by 1.5% of their mean and the barriers by 5% of theirs. In narrower gaps those were 1.3%, 7% and 27%, the last mostly in a few cases. Cross-sections typically moved under twofold, but at worst by over 10⁵ (in Ge). By the later, fuller set of those repeats, about one in nine distances between the minima, and one in seven Huang–Rhys factors, moved by 10% or more. Searching 26 crossings in all coordinates changed their barriers by about 20% of their mean, and lowered 5 by over 0.1 eV. In a small cell, VASP's HSE06 repeated 172 sums of the two relaxation energies to 0.3% of their mean in the wider gaps, and to 0.5% in the narrower. In one more it ended in another electronic state, and was 55% higher. A barrier that rests on an extended curve is rough. Searching 61 defects again, with three times the random moves, found a lower state at 7 of their 183 stable charges (4%).", "definitions": "Q is the mass-weighted distance along the straight line from the higher charge's minimum (x = 0) to the lower's (x = 1). A charge's relaxation energy is its energy at the other's structure above its own minimum. Its phonon energy is from the cell's curvature along Q about that minimum, and its Huang–Rhys factor counts the phonons in its relaxation. A barrier on the curves is the least classical energy at which the two states meet, with the carrier at its band's edge. Tunnelling or a crossing off the line can make a real activation energy far lower, and a repulsive centre's field adds to it. Marcus's is (released − λ)²/4λ, for the mean relaxation energy λ, where the two are within twofold. A capture is inverted if it releases more than the final charge's relaxation energy. Light's energies are vertical ones, between the level and that band's edge. They're given where they lie in the gap and both charges keep the carrier on the defect, and don't show that it glows. A width is at half height, for a Gaussian. It takes one vibration along the line for all those in the cell, and so is narrower than they would give wherever soft and stiff ones both take part. A cross-section is for direct capture by many phonons alone, into one final structure, and is the coefficient over √(3kT/m), with the density-of-states mass. It leaves out capture through excited or hydrogen-like states, other vibrations, Auger capture and light, so a real one can be far larger. The carrier is taken to be in its band, though many oxides trap holes by themselves. A host's atom between the sites, with an empty site beside it, has sometimes just swung aside by about 1 Å, with its bonds whole. A small v is a vacancy.", "notes_with_values_in_HSE06_unless_they_name_another_method": ["Some of these results are doubtful; see the notes after them."], "band_gap_eV": {"HSE06": 1.14, "DD-r²SCAN": 1.15, "HISS": 1.42, "r²SCAN": 0.77}, "level_above_valence_band_eV": {"HSE06": 1.05, "DD-r²SCAN": 0.97, "HISS": 1.34, "r²SCAN": 0.67}, "distance_between_the_minima_u½Å": {"HSE06": 0.24, "DD-r²SCAN": 0.26, "HISS": 0.23, "r²SCAN": 0.25}, "longest_move_of_an_atom_Å": {"HSE06": 0.01, "DD-r²SCAN": 0.01, "HISS": 0.01, "r²SCAN": 0.01}, "states": [{"charge": 1, "net_spin_μB": 0, "structure_in_HSE06": "One Ge lies on a 4-fold site of Si, with 4 Si at 2.39 to 2.44 Å and 1 Cu at 2.77 Å. One Cu lies between the sites, with 9 Si at 2.43 to 2.75 Å and 1 Ge at 2.77 Å. Those two atoms are 2.77 Å apart.", "relaxation_energy_eV": {"HSE06": 0.01, "DD-r²SCAN": 0.01, "HISS": 0.01, "r²SCAN": 0.01}, "phonon_energy_meV": {"HSE06": 35, "DD-r²SCAN": 35, "HISS": 37, "r²SCAN": 33}, "Huang_Rhys_factor": {"HSE06": 0.23, "DD-r²SCAN": 0.28, "HISS": 0.23, "r²SCAN": 0.25}}, {"charge": 0, "net_spin_μB": 1, "structure_in_HSE06": "One Ge lies on a 4-fold site of Si, with 4 Si at 2.39 to 2.44 Å and 1 Cu at 2.77 Å. One Cu lies between the sites, with 9 Si at 2.42 to 2.75 Å and 1 Ge at 2.77 Å. Those two atoms are 2.77 Å apart.", "relaxation_energy_eV": {"HSE06": 0.01, "DD-r²SCAN": 0.01, "HISS": 0.01, "r²SCAN": 0.01}, "phonon_energy_meV": {"HSE06": 34, "DD-r²SCAN": 34, "HISS": 36, "r²SCAN": 33}, "Huang_Rhys_factor": {"HSE06": 0.23, "DD-r²SCAN": 0.27, "HISS": 0.23, "r²SCAN": 0.24}}], "electron_capture": {"reaction": "Ge_Si–Cu_i(+1) + e⁻ → Ge_Si–Cu_i(0)", "centre": "attractive", "energy_released_eV": {"HSE06": 0.09, "DD-r²SCAN": 0.18, "HISS": 0.08, "r²SCAN": 0.11}, "barrier_rests_on_an_extended_curve_in": "HSE06, DD-r²SCAN and HISS", "barrier_on_the_curves_eV": {"HSE06": 0.27, "DD-r²SCAN": 1.24, "HISS": 0.24, "r²SCAN": 0.41}, "Marcus's_barrier_eV": {"HSE06": 0.21, "DD-r²SCAN": 0.74, "HISS": 0.18, "r²SCAN": 0.29}, "emitted_light_eV": {"HSE06": 0.08, "DD-r²SCAN": 0.17, "HISS": 0.08, "r²SCAN": 0.1}, "its_width_at_0_K_eV": {"HSE06": 0.04, "DD-r²SCAN": 0.04, "HISS": 0.04, "r²SCAN": 0.04}, "absorbed_light_that_frees_the_carrier_eV": {"HSE06": 0.1, "DD-r²SCAN": 0.19, "HISS": 0.09, "r²SCAN": 0.11}, "doubts_on_the_cross_section": "In HSE06 the capture releases over three times its relaxation energy, where one vibration gives far too little, and other routes usually take over. An attractive centre often captures much faster through its hydrogen-like states.", "direct_multiphonon_cross_section_at_300_K_cm²": {"HSE06": 6.4e-15, "DD-r²SCAN": 6.6e-17, "HISS": 7.4e-15, "r²SCAN": 3.2e-15}, "its_range_among_the_hybrids_in_decades": 2.0, "in_HSE06": {"coupling_eV_per_u½Å": 0.032, "coupling_taken_at": "Ge_Si–Cu_i(+1)", "Sommerfeld_factor_at_300_K": 7.4, "coefficient_at_300_K_cm³_per_s": 1.3e-07, "cross_section_cm²": {"150 K": 8.7e-15, "450 K": 6.1e-15}, "its_activation_energy_near_300_K_eV": -0.01}}, "hole_capture": {"reaction": "Ge_Si–Cu_i(0) + h⁺ → Ge_Si–Cu_i(+1)", "centre": "neutral", "energy_released_eV": {"HSE06": 1.05, "DD-r²SCAN": 0.97, "HISS": 1.34, "r²SCAN": 0.67}, "barrier_on_the_curves_eV": {"HSE06": "over 2.5", "DD-r²SCAN": "over 2.5", "HISS": "over 2.5", "r²SCAN": "over 2.5"}, "Marcus's_barrier_eV": {"HSE06": "over 2.5", "DD-r²SCAN": "over 2.5", "HISS": "over 2.5", "r²SCAN": "over 2.5"}, "emitted_light_eV": {"HSE06": 1.04, "DD-r²SCAN": 0.96, "HISS": 1.33, "r²SCAN": 0.66}, "its_width_at_0_K_eV": {"HSE06": 0.04, "DD-r²SCAN": 0.04, "HISS": 0.04, "r²SCAN": 0.04}, "absorbed_light_that_frees_the_carrier_eV": {"HSE06": 1.06, "DD-r²SCAN": 0.98, "HISS": 1.34, "r²SCAN": 0.68}, "doubts_on_the_cross_section": "In HSE06 the capture releases over three times its relaxation energy, where one vibration gives far too little, and other routes usually take over.", "direct_multiphonon_cross_section_at_300_K_cm²": {"HSE06": "under 1e-24", "DD-r²SCAN": "under 1e-24", "HISS": "under 1e-24", "r²SCAN": "under 1e-24"}, "in_HSE06": {"coupling_eV_per_u½Å": 0.0023, "coupling_taken_at": "Ge_Si–Cu_i(+1)", "Sommerfeld_factor_at_300_K": 1.0}}, "agreement_between_methods": {"the_level_lies": {"in the gap's upper half": "HSE06, DD-r²SCAN, HISS and r²SCAN"}, "the_lower_barrier_on_the_curves_is": {"the electron's": "HSE06, DD-r²SCAN, HISS and r²SCAN"}, "the_electron's_capture_is": {"inverted": "HSE06, DD-r²SCAN, HISS and r²SCAN"}, "the_hole's_capture_is": {"inverted": "HSE06, DD-r²SCAN, HISS and r²SCAN"}, "range_of_λ_among_the_hybrids_as_percent_of_its_mean": 19}, "atoms_in_HSE06": {"orbital_that_takes_the_carrier": "By Löwdin's projections at x = 0.5 and one k-point, which can make like atoms differ, it has 12% on Cu1 (mostly s), and 24% on the half of the atoms that is furthest from the defect.", "bonds_and_near_distances_that_change_most_Å_from_+1_to_0": ["Si11–Cu1 2.752 → 2.743", "Si10–Cu1 2.752 → 2.744", "Si6–Cu1 2.448 → 2.440", "Si5–Cu1 2.447 → 2.440", "Si3–Si12 2.348 → 2.355", "Si4–Cu1 2.429 → 2.423"], "columns": "atom | place at x = 0, in Å from the defect's middle | move to x = 1, in Å | moments at x = 0 and 1, in μB", "nearest_atoms": ["Cu1 | 1.39 0.00 0.00 | 0.00 0.00 0.00 | 0.00 0.08", "Ge1 | -1.39 0.00 0.00 | 0.00 0.00 0.00 | 0.00 0.01", "Si1 | -2.74 -1.40 -1.40 | 0.00 0.00 0.00 | 0.00 0.01", "Si2 | -2.74 1.40 1.40 | 0.00 0.00 0.00 | 0.00 0.01", "Si3 | 2.78 1.41 1.41 | 0.00 0.00 0.00 | 0.00 0.02", "Si4 | 2.78 -1.41 -1.41 | 0.00 0.00 0.00 | 0.00 0.02", "Si5 | -0.01 1.42 -1.42 | 0.00 -0.01 0.01 | 0.00 0.02", "Si6 | -0.01 -1.42 1.42 | 0.00 0.01 -0.01 | 0.00 0.02", "Si7 | 4.12 0.00 0.00 | 0.00 0.00 0.00 | 0.00 0.02", "Si8 | 1.38 2.75 0.00 | 0.00 -0.01 0.00 | 0.00 0.01", "Si9 | 1.38 0.00 2.75 | 0.00 0.00 -0.01 | 0.00 0.01", "Si10 | 1.38 0.00 -2.75 | 0.00 0.00 0.01 | 0.00 0.01", "Si11 | 1.38 -2.75 0.00 | 0.00 0.01 0.00 | 0.00 0.01", "Si12 | 4.14 2.76 2.76 | 0.00 0.00 0.00 | 0.00 0.02"]}, "curves_in_HSE06": {"columns": "x | Q in u½Å | the cell's energy in eV above its own minimum, of Ge_Si–Cu_i(+1) | of Ge_Si–Cu_i(0). Brackets mark a point that the curve leaves out, as one charge's electrons are changing their state there or before it, and a dash one that wasn't obtained.", "points": ["-18.08 | -4.27 | 2.599 | –", "-13.25 | -3.13 | 1.399 | (1.549)", "-8.66 | -2.05 | 0.599 | (0.717)", "-4.17 | -0.99 | 0.140 | 0.207", "0.00 | 0.00 | 0.000 | 0.008", "0.50 | 0.12 | 0.002 | 0.002", "1.00 | 0.24 | 0.008 | 0.000", "5.24 | 1.24 | 0.222 | 0.141", "9.75 | 2.31 | 0.769 | 0.602", "14.31 | 3.39 | 1.664 | 1.402", "19.08 | 4.51 | 2.969 | 2.603"]}, "host_crystal": {"primitive_cell_Å": ["0.0000 2.7221 -2.7221", "-2.7221 -2.7221 0.0000", "0.0000 2.7221 2.7221"], "supercell_matrix": [[-3, -6, -3], [-3, 0, 3], [-3, 0, -3]], "nearest_image_Å": 16.3, "means_over_directions_in_HSE06": {"optical_permittivity": 11.22, "static_permittivity": 11.2}, "masses_of_one_band_and_valley_in_HSE06": {"electron": {"density_of_states": 0.32, "harmonic_mean": 0.26}, "hole": {"density_of_states": 0.57, "harmonic_mean": 0.22}}}, "notes_on_the_results": {"notes_with_values_in_HSE06_unless_they_name_another_method": ["In HSE06, HISS and r²SCAN the carrier's orbital reaches across much of the cell, so its values may depend on the cell's size."]}, "run_times": ["HSE06 relaxation and search for lower electronic states in our DFT code, 3 runs (217 atoms): 33 to 44 s each on one H100.", "HSE06 in our DFT code: both charges' relaxations, the points of both curves, and the searches for lower electronic states (217 atoms): 293 s on one H100.", "HSE06 relaxation of the perfect supercell, and band edges in the primitive cell, in our DFT code (216 atoms): 15 s on one H200.", "HSE06 electron–phonon couplings with the band edges in our DFT code (217 atoms): 338 s on one H100.", "DD-r²SCAN in our DFT code: both charges' relaxations, the points of both curves, and the searches for lower electronic states (217 atoms): 578 s on one H100.", "DD-r²SCAN relaxation of the perfect supercell, and band edges in the primitive cell, in our DFT code (216 atoms): 22 s on one H200.", "HISS in our DFT code: both charges' relaxations, the points of both curves, and the searches for lower electronic states (217 atoms): 353 s on one H100.", "HISS relaxation of the perfect supercell, and band edges in the primitive cell, in our DFT code (216 atoms): 27 s on one H200.", "r²SCAN in our DFT code: both charges' relaxations, the points of both curves, and the searches for lower electronic states (217 atoms): 3,429 s on 32 vCPUs (Intel Xeon 6975P-C).", "r²SCAN relaxation of the perfect supercell, and band edges in the primitive cell, in our DFT code (216 atoms): 46 s on 32 vCPUs (AMD EPYC)."]}